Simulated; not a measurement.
{"formula": "ZnAl2GeN4", "space_group": "I-42m", "property": "point defect", "of": {"defect": "Sb on Ge's site"}, "method": {"name": "HSE06 supercell at one k-point, with the atoms held where r²SCAN left them after a search in PBEsol, and corrected for its size", "program": "VASP 6.6.1, with our DFT code for the band gap and the permittivities, and pydefect 0.10.1 for the correction", "known_error": "Twenty donors' levels were 0.13 eV from measured ones on average, but the eight deeper than 0.1 eV were 0.3 off and the worst 1.2."}, "notes": ["Charges from +1 to −1 were calculated, in a supercell of 80 atoms whose images lie 9.8 Å apart. There, at one mean-value k-point, away from Γ, VASP relaxed ten defect structures with PBEsol, and then, with r²SCAN, the best at each charge that the defect held. A relaxation stops, often at its first step in the second functional, once it is predicted to gain under 4 meV more in the first or 8 meV in the second, and that gain is counted. One that runs out of steps may have up to 50 meV left. The size correction (after Kumagai and Oba) uses a static permittivity of 8.8 to 9.0 by axis.", "Only the nearest neighbours are listed, so longer bonds may be left out.", "The remaining notes are on the crystal's structure and ground state.", "The gap in r²SCAN is typically 20 to 30% too narrow, by our tests."], "caution": "Some of these results are doubtful; see the notes after them.", "values": {"host_band_gap_eV": 4.23, "stable_charges": null, "transition_levels": [{"charges": "+1/-1", "above_valence_band_eV": null, "below_conduction_band_eV": null}]}, "structure": {"cell": {"a": 4.462, "c": 8.725}, "sites": [["Zn", "2a", 0, 0, 0], ["Al", "4d", 0, 0.5, 0.25], ["Ge", "2b", 0, 0, 0.5], ["N", "8i", 0.2334, 0.2334, 0.3693]], "relaxed_in": "r²SCAN", "starting_structure": "a calculated one from the Alexandria database"}, "ground_state": {"method": "r²SCAN", "program": "our DFT code", "energy_above_hull_meV_per_atom": 9, "magnetic_order": "none"}, "notes_on_the_results": {"notes": ["VASP then ran HSE06 on two of the defect's structures and on the perfect cell, with the atoms held. Those are the states that were stable in r²SCAN or might become so, and the hybrid hasn't tested any other charge. The valence-band top is the perfect cell's highest level, moved by r²SCAN's step from its k-point to the true top, and the gap of 4.2 eV is HSE06's by our DFT code.", "As the Fermi level rises through the gap, the defect's charge seems to go from +1 to −1. (+1/−1) isn't settled: at a charge of 0, the search for a trapped electron found only one that has at most a quarter of its orbital on any one atom, and whose depth this method can't give. Such a carrier can still be a small polaron that one atom shares with its neighbours. By r²SCAN or r²SCAN+rVV10, with the self-interaction taken out, most that we examined had over two thirds of their orbital on seven atoms. Whatever that state's energy, the charges +1 and −1 cross 3.94 eV above the valence-band top and 0.29 eV below the conduction-band bottom, so the donor level is at least that deep. The charge of −1 may not be stable at all, since the state at a charge of 0 may lie lower.", "Counting from the valence-band top, the study from r²SCAN's energies, in the same gap, has (+1/−1) unsettled at 3.92 eV. Not all of that study's levels are settled.", "At a charge of +1, it has 4 N at 1.98 Å, where Ge had 4 N at 1.86 Å. At a charge of −1, it has 4 N at 2.09 to 2.15 Å, where Ge had 4 N at 1.86 Å, and lies 0.4 Å off the site.", "HSE06 often makes so wide a gap too narrow, by a few tenths of an eV or, in the widest, by over 2 eV, so levels may lie further from one edge or both than is given, and one just inside the true gap may be missed."]}, "run_times": {"this_property": ["Our DFT code, r²SCAN single point (8 atoms, 5×5×5 k-mesh): 6 s on 4 vCPUs (Intel Xeon Platinum 8259CL).", "Our DFT code, HSE06 single point (8 atoms, 75 k-points): 10 s on 16 vCPUs (AMD EPYC).", "Our DFT code, r²SCAN single point with band energies (8 atoms, 245 k-points, bands at 4 k-points): 5 s on 4 vCPUs (Intel Xeon 6975P-C).", "Our DFT code, r²SCAN DFPT Γ-point phonons, permittivity and Born charges with their ground state (8 atoms, 5×5×5 k-mesh, further k-points of its own for the field's response): 36 s on 4 vCPUs (Intel Xeon Platinum 8375C).", "pydefect, finite-size charge corrections, 17 runs: 2 to 3 s each on 4 vCPUs, summing to 38 s.", "Its runs, timed or not, include those on the perfect crystal, and the semilocal search for the defect's structures."]}}